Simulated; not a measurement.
{"series": "Ions by the loss of X from Si(NCO)X, in the gas", "what_changes": "the ligand X", "about": "These values are gathered from the members' own records, and the series may have further members that aren't given here. A pair of members is compared in the methods that have both. The methods disagree on it if two put it in opposite orders, each by more than any stated margin, and it's otherwise too close to tell if one is within that margin. Signs are counted likewise. A percentage is null where the mean size is within the margin. Agreement between methods doesn't show that they're right.", "quantities": [{"quantity": "the threshold at 0 K of dissociative attachment, with the electron on what is lost, in eV", "methods_and_checks": ["A threshold is the least energy that an electron has to bring for the parts at rest, with no barrier or resonance calculated, and a negative one means that the step gives out energy. Single points in PySCF, in a triple-zeta basis with diffuse functions (quadruple zeta for CCSD(T)), on ωB97X-D3(BJ) structures, with a shared spin–orbit shift and, unless the value is vertical, zero-point energy. A member may never have been made. Each ion has the lowest form that any start reached. Other isomers weren't searched for, and may lie lower. Thresholds of attachment aren't checked against measurements."], "members": [{"member": "e⁻ + SiH(NCO) → Si(NCO) + H⁻ (X = H)", "ωB97M-V": 2.37, "PBE0-D3(BJ)": 2.35, "r²SCAN-D4": 2.27, "B2GP-PLYP-D3(BJ)": 2.51, "CCSD(T)": 2.4}, {"member": "e⁻ + SiMe(NCO) → Si(NCO) + CH3⁻ (X = Me)", "ωB97M-V": 3.13, "PBE0-D3(BJ)": 3.09, "r²SCAN-D4": 2.99, "B2GP-PLYP-D3(BJ)": 3.09, "CCSD(T)": 3.06}, {"member": "e⁻ + SiF(NCO) → Si(NCO) + F⁻ (X = F)", "ωB97M-V": 3.06, "PBE0-D3(BJ)": 2.89, "r²SCAN-D4": 2.93, "B2GP-PLYP-D3(BJ)": 2.92, "CCSD(T)": 3.01}, {"member": "e⁻ + SiCl(NCO) → Si(NCO) + Cl⁻ (X = Cl)", "ωB97M-V": 0.94, "PBE0-D3(BJ)": 0.86, "r²SCAN-D4": 0.84, "B2GP-PLYP-D3(BJ)": 0.88, "CCSD(T)": 0.89}, {"member": "e⁻ + Si(NCO)2 → Si(NCO) + NCO⁻ (X = NCO, isocyanato)", "ωB97M-V": 1.3, "PBE0-D3(BJ)": 1.25, "r²SCAN-D4": 1.26, "B2GP-PLYP-D3(BJ)": 1.23, "CCSD(T)": 1.17}], "agreement": {"margin": 0.05, "all methods": {"on_each_member's_sign": {"agree": 5, "disagree": 0}, "on_each_pair's_order": {"agree": 9, "disagree": 0, "too_close_to_tell": 1}}, "PBE0-D3(BJ) against ωB97M-V": {"on_each_member's_sign": {"agree": 5, "disagree": 0}, "on_each_pair's_order": {"agree": 10, "disagree": 0}, "mean_difference": -0.072, "mean_absolute_difference_as_percent_of_the_mean_size": 3.3, "mean_absolute_difference_in_changes_between_members_as_percent_of_their_mean_size": 5.5}, "r²SCAN-D4 against ωB97M-V": {"on_each_member's_sign": {"agree": 5, "disagree": 0}, "on_each_pair's_order": {"agree": 10, "disagree": 0}, "mean_difference": -0.102, "mean_absolute_difference_as_percent_of_the_mean_size": 4.7, "mean_absolute_difference_in_changes_between_members_as_percent_of_their_mean_size": 3.7}, "B2GP-PLYP-D3(BJ) against ωB97M-V": {"on_each_member's_sign": {"agree": 5, "disagree": 0}, "on_each_pair's_order": {"agree": 10, "disagree": 0}, "mean_difference": -0.034, "mean_absolute_difference_as_percent_of_the_mean_size": 4.2, "mean_absolute_difference_in_changes_between_members_as_percent_of_their_mean_size": 9.6}, "CCSD(T) against ωB97M-V": {"on_each_member's_sign": {"agree": 5, "disagree": 0}, "on_each_pair's_order": {"agree": 9, "disagree": 0, "too_close_to_tell": 1}, "mean_difference": -0.054, "mean_absolute_difference_as_percent_of_the_mean_size": 3.1, "mean_absolute_difference_in_changes_between_members_as_percent_of_their_mean_size": 5.5}}}, {"quantity": "the threshold at 0 K of dissociative ionisation, in eV", "methods_and_checks": ["A threshold is the least energy that an electron has to bring for the parts at rest, with no barrier or resonance calculated, and a negative one means that the step gives out energy. Single points in PySCF, in a triple-zeta basis with diffuse functions (quadruple zeta for CCSD(T)), on ωB97X-D3(BJ) structures, with a shared spin–orbit shift and, unless the value is vertical, zero-point energy. A member may never have been made. Each ion has the lowest form that any start reached. Other isomers weren't searched for, and may lie lower. The check that follows covers only the members that are marked as within it. On 16 measured thresholds of dissociative ionisation (of halomethanes, three hydrides and three carbonyls), ωB97M-V is off by a mean of 0.25 eV (2.1%), which passes the limit of 3% that was set beforehand, as do its trends."], "members": [{"member": "e⁻ + SiH(NCO) → Si(NCO)⁺ + H + 2 e⁻ (X = H)", "ωB97M-V": 9.86, "PBE0-D3(BJ)": 9.99, "r²SCAN-D4": 10.05, "B2GP-PLYP-D3(BJ)": 9.88, "CCSD(T)": 10.02}, {"member": "e⁻ + SiMe(NCO) → Si(NCO)⁺ + CH3 + 2 e⁻ (X = Me)", "ωB97M-V": 9.91, "PBE0-D3(BJ)": 10.08, "r²SCAN-D4": 9.97, "B2GP-PLYP-D3(BJ)": 9.91, "CCSD(T)": 10.02}, {"member": "e⁻ + SiF(NCO) → Si(NCO)⁺ + F + 2 e⁻ (X = F)", "ωB97M-V": 13.12, "PBE0-D3(BJ)": 13.17, "r²SCAN-D4": 13.32, "B2GP-PLYP-D3(BJ)": 13.15, "CCSD(T)": 13.25}, {"member": "e⁻ + SiCl(NCO) → Si(NCO)⁺ + Cl + 2 e⁻ (X = Cl)", "ωB97M-V": 11.25, "PBE0-D3(BJ)": 11.44, "r²SCAN-D4": 11.51, "B2GP-PLYP-D3(BJ)": 11.25, "CCSD(T)": 11.32}, {"member": "e⁻ + Si(NCO)2 → Si(NCO)⁺ + NCO + 2 e⁻ (X = NCO, isocyanato)", "ωB97M-V": 11.5, "PBE0-D3(BJ)": 11.72, "r²SCAN-D4": 11.71, "B2GP-PLYP-D3(BJ)": 11.7, "CCSD(T)": 11.66}], "agreement": {"margin": 0.05, "all methods": {"on_each_member's_sign": {"agree": 5, "disagree": 0}, "on_each_pair's_order": {"agree": 9, "disagree": 1}}, "PBE0-D3(BJ) against ωB97M-V": {"on_each_member's_sign": {"agree": 5, "disagree": 0}, "on_each_pair's_order": {"agree": 9, "disagree": 0, "too_close_to_tell": 1}, "mean_difference": 0.152, "mean_absolute_difference_as_percent_of_the_mean_size": 1.4, "mean_absolute_difference_in_changes_between_members_as_percent_of_their_mean_size": 4.9}, "r²SCAN-D4 against ωB97M-V": {"on_each_member's_sign": {"agree": 5, "disagree": 0}, "on_each_pair's_order": {"agree": 9, "disagree": 0, "too_close_to_tell": 1}, "mean_difference": 0.184, "mean_absolute_difference_as_percent_of_the_mean_size": 1.7, "mean_absolute_difference_in_changes_between_members_as_percent_of_their_mean_size": 5.2}, "B2GP-PLYP-D3(BJ) against ωB97M-V": {"on_each_member's_sign": {"agree": 5, "disagree": 0}, "on_each_pair's_order": {"agree": 9, "disagree": 0, "too_close_to_tell": 1}, "mean_difference": 0.05, "mean_absolute_difference_as_percent_of_the_mean_size": 0.4, "mean_absolute_difference_in_changes_between_members_as_percent_of_their_mean_size": 5.3}, "CCSD(T) against ωB97M-V": {"on_each_member's_sign": {"agree": 5, "disagree": 0}, "on_each_pair's_order": {"agree": 9, "disagree": 0, "too_close_to_tell": 1}, "mean_difference": 0.126, "mean_absolute_difference_as_percent_of_the_mean_size": 1.1, "mean_absolute_difference_in_changes_between_members_as_percent_of_their_mean_size": 2.8}}}, {"quantity": "the threshold at 0 K of dissociative attachment, with the electron on what remains, in eV", "methods_and_checks": ["A threshold is the least energy that an electron has to bring for the parts at rest, with no barrier or resonance calculated, and a negative one means that the step gives out energy. Single points in PySCF, in a triple-zeta basis with diffuse functions (quadruple zeta for CCSD(T)), on ωB97X-D3(BJ) structures, with a shared spin–orbit shift and, unless the value is vertical, zero-point energy. A member may never have been made. Each ion has the lowest form that any start reached. Other isomers weren't searched for, and may lie lower. Thresholds of attachment aren't checked against measurements."], "members": [{"member": "e⁻ + SiH(NCO) → Si(NCO)⁻ + H (X = H)", "ωB97M-V": 1.98, "PBE0-D3(BJ)": 1.59, "r²SCAN-D4": 1.56, "B2GP-PLYP-D3(BJ)": 1.8, "CCSD(T)": 1.82}, {"member": "e⁻ + SiMe(NCO) → Si(NCO)⁻ + CH3 (X = Me)", "ωB97M-V": 2.03, "PBE0-D3(BJ)": 1.68, "r²SCAN-D4": 1.47, "B2GP-PLYP-D3(BJ)": 1.82, "CCSD(T)": 1.82}, {"member": "e⁻ + SiF(NCO) → Si(NCO)⁻ + F (X = F)", "ωB97M-V": 5.24, "PBE0-D3(BJ)": 4.76, "r²SCAN-D4": 4.83, "B2GP-PLYP-D3(BJ)": 5.06, "CCSD(T)": 5.06}, {"member": "e⁻ + SiCl(NCO) → Si(NCO)⁻ + Cl (X = Cl)", "ωB97M-V": 3.38, "PBE0-D3(BJ)": 3.04, "r²SCAN-D4": 3.02, "B2GP-PLYP-D3(BJ)": 3.17, "CCSD(T)": 3.12}, {"member": "e⁻ + Si(NCO)2 → Si(NCO)⁻ + NCO (X = NCO, isocyanato)", "ωB97M-V": 3.63, "PBE0-D3(BJ)": 3.32, "r²SCAN-D4": 3.22, "B2GP-PLYP-D3(BJ)": 3.61, "CCSD(T)": 3.46}], "agreement": {"margin": 0.05, "all methods": {"on_each_member's_sign": {"agree": 5, "disagree": 0}, "on_each_pair's_order": {"agree": 9, "disagree": 1}}, "PBE0-D3(BJ) against ωB97M-V": {"on_each_member's_sign": {"agree": 5, "disagree": 0}, "on_each_pair's_order": {"agree": 9, "disagree": 0, "too_close_to_tell": 1}, "mean_difference": -0.374, "mean_absolute_difference_as_percent_of_the_mean_size": 11.5, "mean_absolute_difference_in_changes_between_members_as_percent_of_their_mean_size": 4.8}, "r²SCAN-D4 against ωB97M-V": {"on_each_member's_sign": {"agree": 5, "disagree": 0}, "on_each_pair's_order": {"agree": 9, "disagree": 0, "too_close_to_tell": 1}, "mean_difference": -0.432, "mean_absolute_difference_as_percent_of_the_mean_size": 13.3, "mean_absolute_difference_in_changes_between_members_as_percent_of_their_mean_size": 5.0}, "B2GP-PLYP-D3(BJ) against ωB97M-V": {"on_each_member's_sign": {"agree": 5, "disagree": 0}, "on_each_pair's_order": {"agree": 9, "disagree": 0, "too_close_to_tell": 1}, "mean_difference": -0.16, "mean_absolute_difference_as_percent_of_the_mean_size": 4.9, "mean_absolute_difference_in_changes_between_members_as_percent_of_their_mean_size": 5.0}, "CCSD(T) against ωB97M-V": {"on_each_member's_sign": {"agree": 5, "disagree": 0}, "on_each_pair's_order": {"agree": 9, "disagree": 0, "too_close_to_tell": 1}, "mean_difference": -0.196, "mean_absolute_difference_as_percent_of_the_mean_size": 6.0, "mean_absolute_difference_in_changes_between_members_as_percent_of_their_mean_size": 3.0}}}]}